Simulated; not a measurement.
{"formula": "BaV6O11", "space_group": "P6_3/mmc", "property": "relaxed structure and ground state", "method": {"name": "r²SCAN", "program": "VASP 6.6.1", "in_general": "The crystal is relaxed with density functional theory in VASP, a plane-wave PAW code, using r²SCAN, a meta-GGA functional, with spin. DFT starts from a learned potential's guess (PET-MAD or PET-OMat) where that lies near the starting structure, and from the starting structure too where the guess goes far. A few collinear magnetic orders are tried wherever a moment survives, and the relaxation keeps the starting symmetry unless such an order lowers it. All this is at 0 K, for perfectly ordered crystals, without zero-point energy, spin–orbit coupling, a Hubbard U or long-range dispersion forces. VASP gives the energies, forces and stresses, and our own optimiser moves the atoms and the cell, with the stress corrected for the finite cutoff.", "caveats": ["The ground state's runs didn't search the filling of the open d or f shell, so a state of lower energy, perhaps with a gap, may have been missed."]}, "caution": "Some of these results are doubtful; see the notes after them.", "structure": {"cell": {"a": 5.803, "c": 13.226}, "sites": [["Ba", "2c", "1/3", "2/3", 0.25], ["V", "2d", "1/3", "2/3", 0.75], ["V", "4e", 0, 0, 0.1471], ["V", "6g", 0.5, 0, 0], ["O", "4f", "1/3", "2/3", 0.5855], ["O", "6h", 0.8502, 0.7004, 0.25], ["O", "12k", 0.1705, 0.341, 0.0789]], "relaxed_in": "r²SCAN", "starting_structure": "a calculated one from the Materials Project", "before_relaxation": {"space_group": "P6_3/mmc", "cell": {"a": 5.818, "c": 13.258}, "sites": [["Ba", "2c", "1/3", "2/3", 0.25], ["V", "2d", "1/3", "2/3", 0.75], ["V", "4e", 0, 0, 0.1467], ["V", "6g", 0.5, 0, 0], ["O", "4f", "1/3", "2/3", 0.5859], ["O", "6h", 0.8505, 0.701, 0.25], ["O", "12k", 0.1703, 0.3406, 0.0788]]}}, "values": {"volume_Å3_per_atom": 10.71, "density_g_per_cm3": 5.33, "formation_energy_eV_per_atom": -2.796, "cohesive_energy_eV_per_atom": 6.17, "band_gap_eV": 0.0, "magnetic_order": "ferromagnetic", "net_spin_moment_μB_per_formula_unit": 10.0, "largest_atomic_spin_moment_μB": 1.37}, "notes_on_the_results": {"notes": ["Relaxed BaV₆O₁₁: space group P6_3/mmc, 36 atoms in the primitive cell, 10.71 Å³ per atom, 5.33 g/cm³", "Neighbours: Ba has 12 O (6 at 2.79 and 6 at 2.91 Å) [BaO₁₂ anticuboctahedron]. V1 has 5 O (3 at 1.84 and 2 at 2.18 Å) [VO₅ trigonal bipyramid]. V2 and V3 have 6 O at 1.94 to 2.03 Å [VO₆ octahedron, angles 80 to 100°]. O1 has 4 V (3 at 2.02 and 1 at 2.18 Å). O2 has 3 V (1 at 1.84 and 2 at 2.03 Å) and 2 Ba at 2.91 Å. O3 has 3 V (1 at 1.94 and 2 at 1.96 Å) and 1 Ba at 2.79 Å. The shortest V–V distance is 2.72 Å and Ba–V 3.35 Å.", "Formation energy: −2.796 eV per atom, from bcc Ba (space group Im-3m), bcc V (space group Im-3m) and O₂ molecules.", "Magnetism: ferromagnetic, with a net moment of 10.00 μB per formula unit (μ₀M = 0.604 T). The moments within atomic spheres, whose radii are about 0.4 of each atom's shortest bond and so grow with it, are V1 1.37, V2 1.35, V3 1.26, O3 −0.05 μB.", "This is the lowest state found from ten collinear starts. On the structure relaxed from parallel spins, rougher runs with fewer k-points give the states these energies in meV per V, by the share of pairs that are opposed: parallel, 0; all of V2–V2 at 2.72 Å, none of V3–V3 at 2.90 Å, none of V2–V3 at 3.49 Å, half of V1–V2 at 3.62 Å and all of V1–V1 at 7.41 Å, +29; none of V2–V2 at 2.72 Å, 2/3 of V3–V3 at 2.90 Å, 1/3 of V2–V3 at 3.49 Å, none of V1–V2 at 3.62 Å and none of V1–V1 at 7.41 Å, +33. With each relaxed and with the full k-points, the best other state lies 21 meV per V higher. The list leaves out further states, from +35 up.", "The V ions lie on a symmetry axis with their d level partly filled, and no run started from a Jahn–Teller distortion that alternates from ion to ion. So r²SCAN could have missed a gap that needs such a distortion, or an order of the orbitals or charges.", "Band gap (r²SCAN): none, so it is a metal. The density of states at the Fermi level, averaged over about 0.1 eV, is 0.36 per eV per atom. Its spin polarisation is 100%, in favour of the majority spin. It is a half-metal: the minority spin has a gap of 3.45 eV, with the Fermi level 2.70 eV above the gap's lower edge."]}, "run_times": {"this_calculation": ["The learned potential PET-OMat, first guess at the structure, which DFT may not use (36 atoms): 14 s on 4 vCPUs (Intel Xeon).", "VASP, r²SCAN single point, 7 runs (36 atoms, light settings): from 22 min (50 k-points) to 46 min (50 k-points, spin-polarised) on 4 vCPUs (AMD EPYC), summing to 4.5 h.", "VASP, r²SCAN single point, 7 runs (spin-polarised): from 19 min (36 atoms, 50 k-points, light settings) to 2.1 h (72 atoms, 36 k-points, light settings) on 16 vCPUs, summing to 5.3 h.", "The learned potential PET-OMat, finite-difference Hessian to precondition DFT's relaxation, 2 runs (36 atoms): 12 to 18 s each on 4 vCPUs (AMD EPYC).", "VASP, r²SCAN relaxation, 2 runs (36 atoms, 75 k-points, spin-polarised, 5 steps): 48 to 83 min each on 16 vCPUs (AMD EPYC).", "VASP, r²SCAN single point with band energies (36 atoms, 147 k-points, bands at 48 k-points, spin-polarised): 72 min on 16 vCPUs (AMD EPYC).", "Together these used 157 vCPU-hours."]}}